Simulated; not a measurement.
{"step": "CC(O)O* → CO2* + C*", "face": "Rh(100)", "about": "Part of a network of reactions for the thermal atomic layer deposition of Rh on itself. The slab was cut from the crystal at rev-vdW-DF2's lattice (a = 3.811 Å), and is 7.6 Å thick, with its lowest 60% of atoms held. In rev-vdW-DF2 its surface energy is 14% above that of the lowest face that was tried, (111). In rev-vdW-DF2's tests of this slab with Cl, CO and an adatom, a finer k-mesh than the energies' moved an energy of adsorption by up to 0.01 eV (0.6%), a wider cell (where the site was the same) by 0.007 eV (0.4%), and more held layers by 0.02 eV (1.1%), where the percentages are of those energies' mean size.", "method": "Plane-wave PAW DFT in our DFT code. rev-vdW-DF2 made the structures and vibrations, from starts that learned potentials proposed, and r²SCAN+rVV10, optB88-vdW and RPBE are single points on those structures. optB88-vdW is close kin to rev-vdW-DF2, so their agreement shows little, and RPBE has no dispersion, so it binds large fragments too weakly. A star marks what is adsorbed. Each fragment is alone in its cell on a clean face, where a film that grows is crowded and rough. Energies are electronic, with no zero-point energy unless they say so. The slab is Rh80, with its lowest 48 atoms held, in a cell of 1.16 nm² by 25 Å, with a dipole correction. Its k-mesh is 2×2 shifted for structures and 3×3 for energies, which are extrapolated from a Gaussian smearing of 0.2 eV. Each energy had a search for lower electronic states. rev-vdW-DF2's also tested for a magnet, and the other methods have spin only where it found one. Wavenumbers are with the slab held still, so by the reduced mass the stretch of a bond to one of its atoms is too low, by up to about half where that atom is much the lighter. Reactants and products are each at their lowest found, and apart, from runs that aren't among those timed here. Atoms count as bonded within 1.22 times the sum of their covalent radii plus 0.1 Å, and hollows of different stacking aren't told apart.", "search": "The learned potential PET-MAD began 18 scans and 40 guesses with the bonds half made, and refined the lowest, which it also tried at 24 other places. Another learned potential climbed from 32 copies of the lowest tops. DFT tried 2 of the lowest paths, and a lower one may exist. Moves between sites and conformers are taken to be faster than the step. One calculator jumped between all these structures, which is the likely cause of any warning on its trajectory's energy.", "known_errors": ["Against 15 barriers of small molecules on Ru, Rh, Ir and NiAl, derived from measurements (three are those of functionals that match molecular beams, one of them RPBE), the mean absolute error was 0.41 eV (46% of the mean size) in rev-vdW-DF2, 0.50 (55%) in r²SCAN+rVV10, 0.35 (39%) in optB88-vdW and 0.16 (18%) in RPBE. On average rev-vdW-DF2 put the 7 from the gas 0.56 eV (77%) too low, the 5 splittings on the surface 0.29 eV (31%) too low and the 3 recombinations 0.28 eV (22%) too high. In rev-vdW-DF2, 29 differences between them of over 0.2 eV (0.87 on average) were 58% off, and 86% had the right sign. So rev-vdW-DF2 missed our pass mark (0.2 eV and 25%, with differences under 50% off and 85% right in sign). RPBE met it. Trends between faces are barely tested. No measured case had a halogen, a precursor or a large ligand, or was on Mo or a silicide.", "No measured case had B, Si, P, a bare cluster or a C–C scission, and the error in an energy of formation grows with each atom.", "A random 162 steps were searched again on PET-MAD alone, about three times as hard and from another seed. In rev-vdW-DF2 its top was over 0.1 eV lower (about 14% of a typical barrier) in 24, and that much higher in 11. Only 10 of the lower ones were converged saddles that lead to the products, and those were at most 0.5 eV lower.", "As a test of the program alone, VASP made r²SCAN+rVV10 single points on the same structures for 1099 steps of smaller fragments without spin. Its barriers differed from our DFT code's by a mean 0.004 eV (0.6% of their mean size), and by at most 0.03."], "outcome": "The top is a saddle that was converged on DFT's forces, with a negative curvature along its mode. DFT relaxations from its two sides gave the structures before and after it. Those could stop at 0.05 eV/Å, so either may be a shelf and no true minimum.", "top_above_the_reactants_eV": {"rev-vdW-DF2": 0.37, "r²SCAN+rVV10": 0.37, "optB88-vdW": 0.37, "RPBE": 0.34, "range": "0.03 eV, 8% of their mean size (0.00 eV without RPBE)"}, "reaction_energy_eV": {"rev-vdW-DF2": -0.92, "r²SCAN+rVV10": -1.19, "optB88-vdW": -0.84, "RPBE": -0.54, "range": "0.65 eV, 74% of their mean size (0.35 eV without RPBE)", "signs": "agree"}, "rates": {"about": "By transition-state theory, at kT/h over the highest in free energy of the top and the two sides, with no tunnelling, diffusion or count of equivalent paths. Where two fragments meet, a constant is per site, and is to be multiplied by both coverages. The adsorbate's atoms vibrate harmonically on a rigid slab, with imaginary modes and those under 50 cm⁻¹ raised to that, which understates the entropy of what is loosely bound.", "°C": [200, 300, 400], "forward": {"rev-vdW-DF2_zero_point_change_to_the_top_eV": -0.05, "rev-vdW-DF2_prefactor_over_the_top_at_300_°C_per_s": "2.8e+13", "log10_rate_constant_per_s": {"rev-vdW-DF2": [10.0, 10.7, 11.1], "r²SCAN+rVV10": [10.0, 10.7, 11.1], "optB88-vdW": [10.0, 10.7, 11.1], "RPBE": [10.2, 10.9, 11.3], "range": [0.2, 0.2, 0.2], "range_without_RPBE": [0.0, 0.0, 0.0]}}, "backward": {"rev-vdW-DF2_zero_point_change_to_the_top_eV": -0.01, "rev-vdW-DF2_prefactor_over_the_top_at_300_°C_per_s": "9.3e+13", "log10_rate_constant_per_s": {"rev-vdW-DF2": [0.2, 2.7, 4.4], "r²SCAN+rVV10": [-2.6, 0.3, 2.4], "optB88-vdW": [1.1, 3.4, 5.0], "RPBE": [4.6, 6.3, 7.4], "range": [7.2, 6.0, 5.0], "range_without_RPBE": [3.7, 3.1, 2.6]}}}, "in_rev-vdW-DF2": {"apart": {"CC(O)O*": "C to 4 Rh; O to 1 Rh", "C*": "C to 5 Rh", "CO2*": "O to 2 Rh; C to 2 Rh; O to 1 Rh"}, "along_the_path": {"before": {"eV_against_the_top_on_the_structures_mesh": -0.36, "parting_C1–C2_Å": 1.53, "bonded": "C to 4 Rh; O to 1 Rh"}, "top": {"eV_against_the_top_on_the_structures_mesh": 0.0, "parting_C1–C2_Å": 1.96, "bonded": "C to 4 Rh; O to 1 Rh"}, "after": {"eV_against_the_top_on_the_structures_mesh": -0.98, "parting_C1–C2_Å": 3.31, "bonded": "C to 5 Rh"}}, "at_the_top": {"bonds_to_the_slab_Å": {"C1–Rh(s)": [2.0, 2.0, 2.0, 2.13], "O3–Rh(s)": [2.19]}, "own_bonds_Å": {"C2–O3": 1.24, "C2–O4": 1.19}, "bader_charge_e": -0.76, "bader_charges_e": {"C1": -0.52, "C2": 1.89, "O3": -1.06, "O4": -1.07}, "work_function_eV": {"clean": 5.37, "with_it": 5.78}, "d_band_centre_of_the_bonded_atoms_when_clean_eV": -1.69, "largest_move_of_a_slab_atom_Å": 0.18, "wavenumbers_cm-1": "482i 38 93 94 197 279 424 474 579 622 1132 1927", "structure_Å": "C1 0.00 0.00 0.70; C2 0.48 0.48 2.54; O3 1.34 1.34 2.34; O4 -0.12 -0.12 3.37; Rh(s) -1.31 1.39 0.08; Rh(s) -1.35 -1.35 0.09; Rh(s) 1.45 1.45 0.15; Rh(s) 1.39 -1.31 0.08"}}, "run_times": ["a search for a fragment's poses with the learned potential PET-MAD (84 atoms): 651 s on 16 vCPUs (AMD EPYC).", "a search for a step's saddles with the learned potential PET-MAD (84 atoms): 875 s on 16 vCPUs (Intel Xeon).", "rev-vdW-DF2 search for a saddle and its ends in our DFT code, with the learned potential PET-MAD choosing the steps, 2 runs (84 atoms): 544 to 669 s each on 16 vCPUs (AMD EPYC, Intel Xeon).", "rev-vdW-DF2 relaxation of a slab in our DFT code (80 atoms): 67 s on 16 vCPUs (Intel Xeon).", "rev-vdW-DF2 single point on a slab in our DFT code, with a search for lower electronic states, 3 runs (80 to 84 atoms): 36 to 775 s each on 16 vCPUs (AMD EPYC, Intel Xeon).", "r²SCAN+rVV10 single point on a slab in our DFT code, with a search for lower electronic states, 2 runs (80 to 84 atoms): 157 to 242 s each on 16 vCPUs (AMD EPYC).", "optB88-vdW single point on a slab in our DFT code, with a search for lower electronic states, 2 runs (80 to 84 atoms): 102 to 129 s each on 16 vCPUs (Intel Xeon).", "RPBE single point on a slab in our DFT code, with a search for lower electronic states, 2 runs (80 to 84 atoms): 121 to 153 s each on 16 vCPUs (Intel Xeon).", "searches for saddles and their ends with a learned potential, and not DFT (84 atoms): 17 s on one shared H100.", "rev-vdW-DF2 force constants of an adsorbate by finite differences in our DFT code (84 atoms): 520 s on 16 vCPUs (AMD EPYC)."]}